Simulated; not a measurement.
{"formula": "Pr5Ga3", "space_group": "I4/mcm", "property": "relaxed structure and formation energy", "method": {"name": "r²SCAN", "program": "our DFT code", "known_error": "On compounds of trivalent lanthanides with 4f in the core in our tests, it missed measured volumes by 1.5% and five formation enthalpies by 0.1 eV per atom on average. Its competing phases and elements may have used any of our builds. Put on one zero, their energies agreed within 0.13 meV per atom in nine of ten, but about one magnetic run in fifty ended in another state."}, "notes": ["A learned potential took the relaxation's first steps, and DFT finished it. No distortion of lower symmetry was looked for, except any that an order of spins or orbitals brings, so the crystal may be unstable against one.", "The hull is built from a list of measured and predicted phases of these elements, in the same method. Most of those were relaxed by a learned potential and then loosely by DFT, which in a few left the potential's cell as it was.", "The states at the Fermi level are averaged over about 0.1 eV.", "A label such as Pr1 counts that element's sites, in the structure's order.", "The formation energy is relative to double hcp Pr and α-Ga.", "Pr is calculated as trivalent, with its 4f electrons held in the core, so their moment and levels are left out. Its PAW file is pslibrary's, regenerated with an added f projector that was set by agreement with VASP.", "Holding 4f in the core leaves false steps in formation energy from one lanthanide to the next. The energy above the hull mostly cancels these steps. A frozen 4f shell overstates the lanthanides' contraction."], "caution": "Some of these results are doubtful; see the notes after them.", "values": {"formation_energy_eV_per_atom": -0.513, "energy_above_hull_meV_per_atom": 19, "band_gap_eV": 0.0, "states_at_fermi_level_per_eV_per_atom": 0.74, "unenhanced_sommerfeld_coefficient_mJ_per_K2_per_mol_of_atoms": 1.75, "density_g_per_cm3": 6.66, "volume_Å3_per_atom": 28.5, "magnetic_order_without_4f_moments": "ferromagnetic", "kind_of_order_is_decided_in_this_method": true, "net_moment_without_4f_moments_μB_per_formula_unit": 0.5, "dimensions_of_bonding": 3, "is_polar": false, "nearest_neighbours_Å": {"Ga–Ga": 3.09, "Pr–Pr": 3.09, "Pr–Ga": 3.13}, "neighbours": {"Pr1": "10 Pr (2 at 3.09 and 8 at 3.96 Å) and 4 Ga at 3.13 Å", "Pr2": "6 Ga at 3.15 to 3.56 Å and 9 Pr at 3.40 to 3.98 Å", "Ga1": "2 Ga at 3.09 Å and 8 Pr at 3.21 Å", "Ga2": "10 Pr at 3.13 to 3.56 Å"}, "lowest_mixture_of_other_formulas": [{"formula": "Pr3Ga2", "space_group": "I4/mcm", "share_of_atoms": 0.729, "formation_energy_eV_per_atom": -0.557, "structure_is_by_analogy": true}, {"formula": "Pr9Ga4", "space_group": "I4/m", "share_of_atoms": 0.271, "formation_energy_eV_per_atom": -0.432, "structure_is_from": "the Materials Project"}], "energy_above_that_mixture_meV_per_atom": 10}, "measured": ["Measured on Pr5Ga3 (P4/ncc): volume 28.56 Å³/atom (diffraction)."], "structure": {"cell": {"a": 12.157, "c": 6.17}, "sites": [["Pr", "4b", 0, 0.5, 0.25], ["Pr", "16k", 0.0887, 0.2136, 0], ["Ga", "4a", 0, 0, 0.25], ["Ga", "8h", 0.1582, 0.6582, 0]], "relaxed_in": "r²SCAN", "before_relaxation": {"source": "a calculated one from the Materials Project", "space_group": "I4/mcm", "cell": {"a": 12.457, "c": 5.819}, "sites": [["Pr", "4b", 0, 0.5, 0.25], ["Pr", "16k", 0.0841, 0.2224, 0], ["Ga", "4a", 0, 0, 0.25], ["Ga", "8h", 0.1621, 0.6621, 0]]}}, "notes_on_the_results": {"notes": ["Its only moments lie outside the 4f shells of Pr. The real crystal's order would be set by the 4f moments, which are left out.", "The crystal lies 19 meV per atom above another structure of this formula, a measured one (COD 1523403) in space group P4/ncc. That structure has a formation energy of −0.532 eV per atom and 29.0 Å³ per atom, and is listed with 32 atoms in its primitive cell. On its own mesh of k-points, that structure's gap is zero in r²SCAN.", "DFT often gives a metal weak moments, outside its 4f shells, that the real one lacks, so this one's may not be real. In the real crystal, ordered 4f spins can induce such weak moments, and set their order."]}, "run_times": {"relaxation_and_ground_state": ["The learned potential PET-OMat, first guess at the structure, which DFT may not use (16 atoms): 9 s on 4 vCPUs (AMD EPYC).", "Our DFT code, r²SCAN single point, 3 runs (16 atoms): from 22 s (160 k-points, light settings) to 53 s (24 k-points, spin-polarised) on 4 vCPUs (AMD EPYC), summing to 1.9 min.", "Our DFT code, r²SCAN single point, 8 runs (spin-polarised): from 18 s (16 atoms, 160 k-points, light settings) to 7.5 min (32 atoms, 96 k-points, light settings) on 16 vCPUs (AMD EPYC), summing to 14 min.", "Our DFT code, r²SCAN relaxation (16 atoms, 81 k-points, spin-polarised, 6 steps): 38 s on 16 vCPUs (AMD EPYC).", "Our DFT code, r²SCAN single point with band energies (16 atoms, 192 k-points, bands at 82 k-points, spin-polarised): 67 s on 16 vCPUs (AMD EPYC).", "Together these used 4.3 vCPU-hours."]}}